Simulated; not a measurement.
{"formula": "Mn2P2O7", "space_group": "C2/m", "property": "the electronic and static permittivities, Born charges and optical vibrations at Γ", "method": {"name": "the dielectric response, starting from the crystal as relaxed in PBE", "program": "our DFT code", "run_in": "PBE", "as_run": ["Our DFT code calculated the response to a field and the vibrations at Γ by perturbation theory in PBE, for the relaxed crystal, in its magnetic order."], "by_quantity": ["birefringence: PBE, of the electrons alone, at long wavelengths; in size", "refractive index: PBE, of the electrons alone, at long wavelengths"], "in_general": "Perturbation theory gives the electronic permittivity and, except in most magnets, the Born charges. Where it can't take the ground state's functional, another stands in. Harmonic vibrations give the ions' part. Against measurements, r²SCAN's electronic permittivity was typically 5% off (HSE06's 2%), at worst 31% high or 66% low, and the top frequency 3%. Across 120 crystals, r²SCAN's static permittivity was typically 4% off below 20, and 21% above. Our DFT code gives the electrons' response and force constants. A repeat uses VASP. Our own scripts take slopes where runs give only forces or Berry phases, impose symmetry and sum rules, find the modes, and apply Gonze and Lee's formulas."}, "notes": ["Our DFT code calculated the response to a field and the vibrations at Γ by perturbation theory in PBE, for the relaxed crystal, in its magnetic order."], "structure": {"cell": {"a": 6.721, "b": 8.633, "c": 4.603, "beta": 103.28}, "sites": [["Mn", "4g", 0, 0.3099, 0], ["P", "4i", 0.215, 0, 0.4068], ["O", "2c", 0, 0, 0.5], ["O", "4i", 0.3742, 0, 0.7066], ["O", "8j", 0.223, 0.148, 0.2233]], "relaxed_in": "PBE", "starting_structure": "a calculated one from the Materials Project"}, "values": {"electronic_permittivity": 3.44, "static_permittivity": 13.2, "refractive_index": 1.855, "birefringence": 0.054, "lowest_optical_vibration_at_Γ_in_cm⁻¹": 72, "highest_vibration_at_Γ_without_the_longitudinal_shift_in_cm⁻¹": 1042, "highest_vibration_at_Γ_with_the_longitudinal_shift_in_cm⁻¹": 1149}, "notes_on_the_results": {"notes": ["Electronic permittivity ε∞, with the ions held: 3.49 along b, and from 3.31 to 3.51 in the plane of a and c, with a mean of 3.44. Well below the gap and above the vibrations, the mean gives a refractive index of 1.855, and the birefringence is 0.054.", "Born charges in e, as means over directions: Mn +2.58 (principal values +2.30, +2.72 and +2.74), P +4.00, O1 −2.16 (principal values −4.54, −1.02 and −0.93), O2 −1.88 (principal values −2.90, −1.55 and −1.19), O3 −1.81 (principal values −2.77, −1.58 and −1.09).", "Static permittivity, with the ions free and the cell held: 9.80 along b, and from 9.58 to 20.1 in the plane of a and c, with a mean of 13.2. Of the 9.72 that the ions add to the mean, 3.07 comes from the vibration at 101 cm⁻¹ (kinetic energy 53% O and 38% Mn), 1.94 from that at 121 cm⁻¹ (68% O and 29% Mn) and 1.26 from that at 227 cm⁻¹ (52% Mn and 39% O). The lowest vibration that adds 0.1 or more is at 72 cm⁻¹ (90% O), and adds 0.66. The polar vibrations' mean frequency, weighted by what each adds and taken over inverse squares, is 126 cm⁻¹.", "Optical vibrations at Γ, without the longitudinal shift, run from 72 to 1042 cm⁻¹, and number 30. The lowest one's kinetic energy is 90% O, and the highest one's 92% O. With the field that a long polar wave brings, the highest frequency in any direction is 1149 cm⁻¹, and that vibration's kinetic energy is 60% O and 40% P."]}, "run_times": {"this_calculation": ["Our DFT code, PBE DFPT Γ-point phonons, permittivity and Born charges with their ground state (22 atoms, 75 k-points, 144-point k-mesh for the field's response in a reduced basis, spin-polarised): 11 min on 16 vCPUs (Intel Xeon)."]}}